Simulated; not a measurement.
{"formula": "IrV5Te12", "space_group": "Cm", "property": "relaxed structure and formation energy", "method": {"name": "r²SCAN+rVV10", "program": "dft", "known_error": "On layered crystals in our tests, it missed measured formation enthalpies by 0.08 eV per atom and volumes by 1.9% on average. Its competing phases and elements may have used any of our builds. Put on one zero, their energies agreed within 0.13 meV per atom in nine of ten, but about one magnetic run in fifty ended in another state."}, "notes": ["The values with spin–orbit coupling rest on a further run, with no atom moved and the spins started along c. All the others leave it out.", "The hull is built from a list of measured and predicted phases of these elements, in the same method. Most of those were relaxed by a learned potential and then loosely by DFT, which in a few left the potential's cell as it was.", "In our tests the cohesive energies of 22 transition metals missed by 0.4 eV per atom on average, and a compound carries its elements' errors in proportion.", "The states at the Fermi level are averaged over about 0.1 eV.", "A label such as V1 counts that element's sites, in the structure's order.", "The formation energy is relative to fcc Ir, bcc V and trigonal Te.", "Our list of phases has no other structure of this formula, so none was compared.", "r²SCAN+rVV10 can give a metal moments that are too large, or that the real one lacks, and can choose the wrong order."], "caution": "Some of these results are doubtful; see the notes after them.", "structure": {"cell": {"a": 6.201, "b": 11.401, "c": 13.423, "beta": 98.74}, "sites": [["Ir", "2a", 0, 0, 0], ["V", "2a", 0.458, 0, 0.5016], ["V", "4b", 0.4166, 0.1666, 0.0009], ["V", "4b", 0.4593, 0.3334, 0.5004], ["Te", "2a", 0.0802, 0, 0.3744], ["Te", "2a", 0.2632, 0, 0.8659], ["Te", "2a", 0.6665, 0, 0.1109], ["Te", "2a", 0.8367, 0, 0.6273], ["Te", "4b", 0.0806, 0.3344, 0.374], ["Te", "4b", 0.1465, 0.1683, 0.1309], ["Te", "4b", 0.2532, 0.3425, 0.8827], ["Te", "4b", 0.3373, 0.1678, 0.6276]], "relaxed_in": "r²SCAN+rVV10", "before_relaxation": {"source": "a calculated one from the Alexandria database", "space_group": "C2/m", "cell": {"a": 6.115, "b": 11.019, "c": 14.525, "beta": 97.01}, "sites": [["Ir", "2a", 0, 0, 0], ["V", "2d", 0, 0.5, 0.5], ["V", "4g", 0, 0.3713, 0], ["V", "4h", 0, 0.1631, 0.5], ["Te", "4i", 0.1305, 0, 0.3785], ["Te", "4i", 0.2778, 0, 0.866], ["Te", "8j", 0.1279, 0.3325, 0.3802], ["Te", "8j", 0.1916, 0.1789, 0.1098]]}}, "values": {"formation_energy_eV_per_atom": -0.411, "energy_above_hull_meV_per_atom": 101, "cohesive_energy_eV_per_atom": 3.87, "band_gap_eV": 0.0, "states_at_fermi_level_per_eV_per_atom": 0.34, "unenhanced_sommerfeld_coefficient_mJ_per_K2_per_mol_of_atoms": 0.81, "density_g_per_cm3": 7.0, "volume_Å3_per_atom": 26.05, "magnetic_order": "ferromagnetic", "kind_of_order_is_decided_in_this_method": false, "net_moment_μB_per_formula_unit": 6.39, "formation_energy_with_spin_orbit_eV_per_atom": -0.408, "band_gap_with_spin_orbit_eV": 0.0, "states_at_fermi_level_with_spin_orbit_per_eV_per_atom": 0.37, "dimensions_of_bonding": 2, "is_polar": true, "nearest_neighbours_Å": {"V–Te": 2.6, "Ir–Te": 2.61}, "neighbours": {"Ir": "6 Te at 2.61 to 2.73 Å and 2 V at 3.20 Å [IrTe₆ octahedron, angles 81 to 106°]", "V1 and V3": "6 Te at 2.68 to 2.74 Å [VTe₆ octahedron, angles 84 to 96°]", "V2": "6 Te at 2.60 to 2.81 Å and 1 Ir at 3.20 Å [VTe₆ octahedron, angles 79 to 105°]", "Te1, Te4, Te5 and Te8": "3 V at 2.68 to 2.74 Å", "Te2, Te3, Te6 and Te7": "1 Ir at 2.61 to 2.73 Å and 2 V at 2.60 to 2.81 Å"}, "shortest_distances_of_other_pairs_Å": {"V–V": 3.63}, "lowest_mixture_of_other_formulas": [{"formula": "VTe2", "space_group": "Pa-3", "share_of_atoms": 0.833, "formation_energy_eV_per_atom": -0.547, "structure_is_by_analogy": true}, {"formula": "IrTe2", "space_group": "C2/m", "share_of_atoms": 0.167, "formation_energy_eV_per_atom": -0.341, "structure_is_from": "the Materials Project"}], "energy_above_that_mixture_meV_per_atom": 101}, "notes_on_the_results": {"notes": ["DFT reaches this structure both by itself and after a learned potential has taken the relaxation's first steps. No distortion of lower symmetry was looked for, except any that an order of spins or orbitals brings, so the crystal may be unstable against one.", "The crystal's relaxation began in space group C2/m with 18 atoms in the primitive cell, and didn't keep that symmetry.", "Through its 6 Te, Ir shares edges with 6 V. Through their 6 Te, V1 and V3 each share edges with 6 V. Through its 6 Te, V2 shares edges with 3 Ir and 3 V.", "The strongest bonds, judged by their lengths, form layers, and the shortest contact between those is Te–Te at 3.81 Å.", "The magnetic order is undecided, since the lowest states are too close to rank with confidence."]}, "run_times": {"relaxation_and_ground_state": ["The learned potential PET-OMat, first guess at the structure, which DFT may not use (18 atoms): 14 s on 4 vCPUs (AMD EPYC).", "r²SCAN+rVV10 single point, 59 runs: from 10 s (18 atoms, 24 k-points, spin-polarised) to 3.6 min (72 atoms, 24 k-points, spin-polarised, light settings) on 16 vCPUs, summing to 43 min.", "r²SCAN+rVV10 relaxation, 20 runs (spin-polarised): from 37 s (18 atoms, 40 k-points, 6 steps) to 15 min (72 atoms, 24 k-points, 12 steps) on 16 vCPUs, summing to 64 min.", "r²SCAN+rVV10 single point with band energies (18 atoms, 245 k-points, bands at 145 k-points, spin-polarised): 2.2 min on 16 vCPUs (AMD EPYC).", "r²SCAN+rVV10 single point with density of states (18 atoms, 48 k-points, 384-point k-mesh for the density of states, spin-polarised): 44 s on 16 vCPUs (AMD EPYC).", "r²SCAN+rVV10+SOC single point with density of states (18 atoms, 48 k-points, 384-point k-mesh for the density of states): 5.4 min on 16 vCPUs (Intel Xeon).", "Together these used 31 vCPU-hours."]}}